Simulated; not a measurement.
{"formula": "WNi9Sb2", "space_group": "P4/mmm", "property": "Mössbauer parameters", "of": {"nucleus": "121Sb"}, "method": {"name": "r²SCAN", "program": "dft", "known_error": "In our tests its isomer shifts missed 16 measured ones by 0.5 mm/s on average, and its quadrupole couplings missed 83 measured ones of various elements, three of them Sb's, by 10% in the median."}, "notes": ["The parameters are for atoms at rest. Velocities are for the γ ray of 37.13 keV. The coupling is eQVzz, for the ground level's tabulated quadrupole moment Q of −543 mb (Stone, IAEA, INDC(NDS)-0833, 2021).", "The hyperfine field rests on the calculated magnetic order, leaves out its orbital and dipolar parts, and isn't given as a value. At Sb in Pd₂MnSb it was 15% too large (Phys. Rev. C 13, OSTI 7362589).", "The isomer shift is against InSb, from the density at the nucleus by a straight line that is fitted to the measured shifts of 16 sites. In our tests that line put InSb itself at +0.47 mm/s, and not at zero. How well it ranks similar crystals hasn't been tested.", "Spin–orbit coupling is left out, which can move the gradients at and beside W and Sb. In our tests it moved some heavy elements' by next to nothing, and Bi's in Bi₂Se₃ by over half.", "The gradients are those of the magnetic state, whose order, uneven filling of the orbitals or slight distortion can give a site a gradient or an asymmetry that the structure's symmetry forbids."], "caution": "The crystal's structure or ground state is in some doubt; see the notes after the results.", "structure": {"cell": {"a": 3.654, "c": 11.079}, "sites": [["W", "1a", 0, 0, 0], ["Ni", "1c", 0.5, 0.5, 0], ["Ni", "2e", 0, 0.5, 0.5], ["Ni", "2h", 0.5, 0.5, 0.3272], ["Ni", "4i", 0, 0.5, 0.1554], ["Sb", "2g", 0, 0, 0.3324]], "relaxed_in": "r²SCAN", "starting_structure": "a calculated one from the Alexandria database"}, "values": {"sites": {"Sb": {"isomer_shift_mm_per_s": 3.24, "quadrupole_coupling_mm_per_s": -1.46, "Vzz_1e21_V_per_m2": 3.32, "asymmetry": 0, "Vzz_axis": "along c", "contact_hyperfine_field_T": null}}}, "ground_state": {"method": "r²SCAN", "program": "dft", "energy_above_hull_meV_per_atom": 68, "magnetic_order": "ferromagnetic", "kind_of_order_is_decided_in_this_method": false}, "notes_on_the_results": {"notes": ["At Sb the calculation gives a contact hyperfine field of +8.2 T, counted as positive along the crystal's net spin moment.", "By Löwdin's projections, Sb's valence shell holds 1.60 s and 3.72 p electrons, of which the p orbital along the axis of Vzz holds 1.24 electrons, and the two across it 1.24 each on average. These counts move charge from anions to cations, so they compare only between sites with like neighbours, and to about 0.03 electron. In our tests an imbalance of under 0.2 electron followed the gradient poorly. In a few test crystals an s electron was worth about −19 mm/s of shift, and a p electron +1.", "The remaining notes are on the crystal's structure and ground state.", "The magnetic order is undecided, since the lowest states are too close to rank with confidence. DFT often gives a metal weak moments that the real one lacks, so this one's may not be real."]}, "run_times": {"this_property": ["r²SCAN single point with electric field gradients, 2 runs (12 atoms, spin-polarised): 56 s (588 k-points) and 78 s (1,152 k-points) on 16 vCPUs (AMD EPYC).", "r²SCAN single point (12 atoms, 784 k-points, spin-polarised): 90 s on 16 vCPUs (Intel Xeon).", "Together these used 60 vCPU-minutes."]}}